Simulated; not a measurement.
{"material": "Fe(110) on TiSi₂(111) (C49 structure)", "family": "metal films on ceramics with which they would react", "design": {"metal": "Fe(110)", "substrate": "C49-TiSi2(111)"}, "interface": "Fe(110) on TiSi₂(111) (C49 structure)", "metal_structure": "bcc", "model": "A clean film on a clean face, at 0 K. It is strained to a common cell with at least six of its atoms to a layer, and never to a smaller one or a multiple of that, even where the two lattices match, so it usually meets the face at many different sites. The work of adhesion is the work to part them, or twice the metal's surface energy if that is less. The contact angle follows from it by the Young–Dupré equation.", "method": "r²SCAN+rVV10 with PAW at 450 eV, in the DFT code. The learned potential PET-MAD searched for the face's reconstruction and the film's placing, and DFT relaxed the lowest that it found, with the ceramic's lower half held and the film's outer layers rigid. There is no dipole correction. Each material's crystal and surface energy, and an insulator's band edges, were calculated once beforehand, and aren't among this design's timed runs.", "check_against_measurements": {"summary": "This method failed its check. On 45 pairs that would react, changes in the work of adhesion were 1.3 J/m² from those of liquid drops, mostly read at second hand, where 0.45 was allowed and predicting none gives 0.94. Under half of the large changes had the right sign. The drops' works were divided by 0.78, for temperature. A real drop lies on the products of its reaction, while this film lies on the unreacted crystal. The angle was not scored, and the height and any barrier are unchecked.", "properties": {}}, "warnings": ["PET-MAD has no spin and distorts iron films, so this placing is little better than random. A defect left in the film can lower the work by about 0.25 J/m².", "The pair was screened for reactions by a potential with no spin, which can miss this metal's."], "work_of_adhesion_J_per_m2": 3.8, "work_to_part_J_per_m2": 3.8, "work_to_part_before_sides_relax_J_per_m2": 4.23, "work_to_part_by_PET_MAD_J_per_m2": 4.65, "given_back_as_sides_relax_J_per_m2": {"film": 0.24, "ceramic": 0.19}, "contact_angle_degrees": 70, "metal_surface_energy_J_per_m2": 2.84, "ceramic_surface_energy_mean_of_both_faces_J_per_m2": 1.95, "first_layer_above_highest_ceramic_atom_angstrom": 1.66, "first_layer_to_nearest_ceramic_atom": {"Fe–Si": {"least_angstrom": 2.25, "mean_angstrom": 2.37, "film_atoms": 12, "film_atoms_near_the_least": 11, "near_means_within_angstrom": 0.35}, "Fe–Ti": {"least_angstrom": 2.6, "mean_angstrom": 3.2, "film_atoms": 12, "film_atoms_near_the_least": 4, "near_means_within_angstrom": 0.35}}, "in_the_top_angstrom_of_a_cell_of_the_bare_face": "3 Si and 1 Ti", "area_angstrom2": 68.6, "film_principal_strains": [0.0131, -0.0204], "angle_as_laid_between_film_shortest_in_plane_bond_and_face_shortest_repeat_degrees": 0.0, "k_mesh": [5, 2, 1], "crystals": ["TiSi₂ is indexed in Cmcm, with a = 3.521 Å, b = 13.469 Å, c = 3.562 Å, as DFT relaxed it. It started from the Materials Project's entry mp-1077503, which PET-MAD relaxed first."], "structure_relaxed_by_PET_MAD": {"cell_angstrom": [[0.891, 4.929, 0.0], [-13.922, 0.0, 0.0], [0.0, 0.0, 27.156]], "elements": ["Si", "Si", "Ti", "Ti", "Ti", "Ti", "Si", "Si", "Si", "Si", "Si", "Si", "Si", "Si", "Ti", "Ti", "Ti", "Ti", "Si", "Si", "Si", "Si", "Si", "Si", "Si", "Si", "Ti", "Ti", "Ti", "Ti", "Si", "Si", "Si", "Si", "Si", "Si", "Si", "Si", "Ti", "Ti", "Ti", "Ti", "Si", "Si", "Si", "Si", "Si", "Si", "Fe", "Fe", "Fe", "Fe", "Fe", "Fe", "Fe", "Fe", "Fe", "Fe", "Fe", "Fe", "Fe", "Fe", "Fe", "Fe", "Fe", "Fe", "Fe", "Fe", "Fe", "Fe", "Fe", "Fe", "Fe", "Fe", "Fe", "Fe", "Fe", "Fe", "Fe", "Fe", "Fe", "Fe", "Fe", "Fe", "Fe", "Fe", "Fe", "Fe", "Fe", "Fe", "Fe", "Fe", "Fe", "Fe", "Fe", "Fe"], "positions_angstrom": [[-6.299, 2.991, 5.5], [-13.26, 2.991, 5.5], [-0.333, 0.614, 5.846], [-7.294, 0.614, 5.846], [-3.916, 3.774, 6.572], [-10.877, 3.774, 6.572], [-4.792, 1.391, 6.356], [-11.753, 1.391, 6.356], [-1.493, 4.621, 7.154], [-8.454, 4.621, 7.154], [-1.939, 2.167, 7.19], [-8.9, 2.167, 7.19], [-6.308, 0.433, 8.098], [-13.269, 0.433, 8.098], [0.478, 2.98, 8.179], [-6.482, 2.98, 8.179], [-3.852, 1.244, 8.912], [-10.812, 1.244, 8.912], [-3.904, 3.794, 9.05], [-10.864, 3.794, 9.05], [-1.472, 2.079, 9.744], [-8.432, 2.079, 9.744], [-1.036, 4.545, 9.746], [-7.997, 4.545, 9.746], [-5.534, 2.823, 10.584], [-12.45, 2.847, 10.539], [-6.493, 0.428, 10.69], [-13.482, 0.49, 10.623], [-2.937, 3.674, 11.461], [-9.897, 3.534, 11.387], [-4.065, 1.287, 11.576], [-11.113, 1.171, 11.515], [-0.584, 4.574, 12.122], [-7.528, 4.334, 12.214], [-0.983, 2.1, 12.133], [-7.989, 1.876, 12.208], [-5.417, 0.202, 13.509], [-12.526, 0.504, 13.932], [-5.593, 2.77, 13.269], [-12.508, 2.982, 13.054], [-2.901, 1.351, 13.806], [-9.988, 0.956, 13.69], [-2.659, 3.879, 14.409], [-10.098, 3.447, 14.027], [-0.518, 2.226, 14.418], [-7.647, 1.338, 14.557], [-0.014, 4.733, 14.368], [-7.466, 3.852, 14.621], [-8.444, 5.259, 16.027], [-8.048, 7.642, 15.9], [-10.389, 6.817, 15.81], [-12.715, 5.872, 16.03], [-15.245, 5.14, 16.172], [-17.607, 5.57, 15.753], [-19.811, 4.696, 16.022], [-10.82, 4.382, 15.935], [-13.173, 3.413, 15.985], [-14.803, 7.584, 16.215], [-17.194, 7.938, 15.842], [-19.446, 7.216, 16.14], [-7.629, 3.77, 17.675], [-7.166, 6.23, 17.689], [-9.846, 5.286, 17.803], [-12.17, 4.522, 17.836], [-14.488, 3.842, 17.869], [-16.93, 4.139, 17.629], [-19.215, 3.331, 17.878], [-9.401, 7.731, 17.782], [-11.709, 7.007, 17.828], [-14.06, 6.301, 17.884], [-16.5, 6.564, 17.643], [-18.772, 5.764, 17.841], [-8.374, 4.404, 19.638], [-7.928, 6.869, 19.638], [-10.323, 6.458, 19.638], [-12.717, 6.047, 19.638], [-15.112, 5.636, 19.638], [-17.506, 5.226, 19.638], [-19.901, 4.815, 19.638], [-10.768, 3.993, 19.638], [-13.163, 3.583, 19.638], [-14.666, 8.101, 19.638], [-17.061, 7.69, 19.638], [-19.456, 7.28, 19.638], [-7.399, 3.377, 21.656], [-6.954, 5.842, 21.656], [-9.348, 5.431, 21.656], [-11.743, 5.02, 21.656], [-14.137, 4.61, 21.656], [-16.532, 4.199, 21.656], [-18.926, 3.788, 21.656], [-8.903, 7.896, 21.656], [-11.297, 7.485, 21.656], [-13.692, 7.074, 21.656], [-16.086, 6.663, 21.656], [-18.481, 6.252, 21.656]]}, "structure_relaxed_by_DFT": {"cell_angstrom": [[0.891, 4.929, 0.0], [-13.922, 0.0, 0.0], [0.0, 0.0, 27.156]], "elements": ["Si", "Si", "Ti", "Ti", "Ti", "Ti", "Si", "Si", "Si", "Si", "Si", "Si", "Si", "Si", "Ti", "Ti", "Ti", "Ti", "Si", "Si", "Si", "Si", "Si", "Si", "Si", "Si", "Ti", "Ti", "Ti", "Ti", "Si", "Si", "Si", "Si", "Si", "Si", "Si", "Si", "Ti", "Ti", "Ti", "Ti", "Si", "Si", "Si", "Si", "Si", "Si", "Fe", "Fe", "Fe", "Fe", "Fe", "Fe", "Fe", "Fe", "Fe", "Fe", "Fe", "Fe", "Fe", "Fe", "Fe", "Fe", "Fe", "Fe", "Fe", "Fe", "Fe", "Fe", "Fe", "Fe", "Fe", "Fe", "Fe", "Fe", "Fe", "Fe", "Fe", "Fe", "Fe", "Fe", "Fe", "Fe", "Fe", "Fe", "Fe", "Fe", "Fe", "Fe", "Fe", "Fe", "Fe", "Fe", "Fe", "Fe"], "positions_angstrom": [[-6.299, 2.991, 5.5], [-13.26, 2.991, 5.5], [-0.333, 0.614, 5.846], [-7.294, 0.614, 5.846], [-3.916, 3.774, 6.572], [-10.877, 3.774, 6.572], [-4.792, 1.391, 6.356], [-11.753, 1.391, 6.356], [-1.493, 4.621, 7.154], [-8.454, 4.621, 7.154], [-1.939, 2.167, 7.19], [-8.9, 2.167, 7.19], [-6.308, 0.433, 8.098], [-13.269, 0.433, 8.098], [0.478, 2.98, 8.179], [-6.482, 2.98, 8.179], [-3.852, 1.244, 8.912], [-10.812, 1.244, 8.912], [-3.904, 3.794, 9.05], [-10.864, 3.794, 9.05], [-1.472, 2.079, 9.744], [-8.432, 2.079, 9.744], [-1.036, 4.545, 9.746], [-7.997, 4.545, 9.746], [-5.497, 2.802, 10.54], [-12.427, 2.825, 10.598], [-6.493, 0.416, 10.654], [-13.482, 0.455, 10.634], [-2.945, 3.623, 11.422], [-9.91, 3.534, 11.407], [-4.013, 1.244, 11.506], [-11.115, 1.154, 11.595], [-0.576, 4.493, 12.18], [-7.527, 4.364, 12.168], [-1.009, 2.025, 12.187], [-8.014, 1.914, 12.183], [-5.506, 0.279, 13.19], [-12.545, 0.41, 14.093], [-5.57, 2.793, 13.101], [-12.536, 2.882, 13.188], [-2.967, 1.152, 13.794], [-9.91, 0.909, 13.775], [-3.148, 3.695, 14.191], [-10.109, 3.459, 14.088], [-0.634, 2.117, 14.556], [-7.459, 1.544, 14.522], [-0.13, 4.568, 14.544], [-7.188, 4.061, 14.548], [-8.11, 5.695, 16.202], [-7.792, 8.141, 16.055], [-10.229, 6.89, 16.047], [-12.642, 6.016, 16.305], [-15.062, 5.785, 16.294], [-17.453, 5.313, 16.13], [-19.785, 4.782, 16.308], [-10.694, 4.44, 16.195], [-13.114, 3.538, 16.31], [-14.703, 8.278, 16.193], [-17.057, 7.723, 16.199], [-19.389, 7.28, 16.327], [-7.398, 3.534, 18.254], [-6.928, 5.986, 18.294], [-9.371, 5.404, 18.242], [-11.756, 5.034, 18.308], [-14.131, 4.634, 18.294], [-16.517, 4.245, 18.25], [-18.896, 3.809, 18.289], [-8.91, 7.857, 18.214], [-11.283, 7.5, 18.27], [-13.687, 7.106, 18.281], [-16.081, 6.709, 18.264], [-18.442, 6.27, 18.27], [-8.367, 4.435, 20.296], [-7.922, 6.9, 20.296], [-10.316, 6.489, 20.296], [-12.711, 6.078, 20.296], [-15.106, 5.668, 20.296], [-17.5, 5.257, 20.296], [-19.894, 4.846, 20.296], [-10.762, 4.024, 20.296], [-13.156, 3.614, 20.296], [-14.66, 8.132, 20.296], [-17.055, 7.722, 20.296], [-19.449, 7.311, 20.296], [-7.393, 3.408, 22.314], [-6.947, 5.873, 22.314], [-9.342, 5.462, 22.314], [-11.736, 5.051, 22.314], [-14.131, 4.641, 22.314], [-16.526, 4.23, 22.314], [-18.92, 3.819, 22.314], [-8.896, 7.927, 22.314], [-11.291, 7.516, 22.314], [-13.686, 7.105, 22.314], [-16.08, 6.694, 22.314], [-18.475, 6.284, 22.314]]}, "notes_on_the_results": {"warnings": ["Relaxed from where they part, the two sides would give 3.95 J/m². The work to part is less, since a side lies lower when it's relaxed as it was first made.", "By PET-MAD's energies of known phases, these two would react, by 0.50 eV an atom. This is their contact before any new phase has grown."]}, "run_times": ["search of a film's placings with PET-MAD (96 atoms): 130 s on 16 vCPUs (AMD EPYC).", "r²SCAN+rVV10 relaxation of a slab, 6 runs (48 to 96 atoms): 48 to 2,397 s each on 16 vCPUs (Intel Xeon)."]}